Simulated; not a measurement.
{"formula": "CaBe2N2", "space_group": "I4/mcm", "property": "infrared spectrum", "method": {"name": "r²SCAN, from the harmonic vibrations at Γ and the Born charges", "program": "dft", "known_error": "In our tests of r²SCAN on 200 measured infrared and Raman lines of 41 crystals, half of the frequencies were within 1.6% and nine in ten within 7%, soft ones worst, but no intensity was compared with a measurement."}, "notes": ["Only a few kinds of bond are examined in naming a mode's motion, so it may also stretch others.", "The lines are at their harmonic, transverse frequencies. Stability away from Γ wasn't calculated. Intensities are areas, averaged over directions and for a mole of the formula as it's written. A relative one has the largest as 100, and is null where symmetry forbids the line. Brackets give the direction of the field that is absorbed. Only the main shares of the kinetic energy are given.", "The remaining notes are on the crystal's structure and ground state.", "The gap in r²SCAN is typically 20 to 30% too narrow, by our tests."], "values": {"infrared_active_lines": 6, "strongest_line_cm-1": 969, "its_intensity_km_per_mol": 3341, "total_intensity_km_per_mol": 5306, "highest_polar_longitudinal_frequency_cm-1": 1152, "lines": [{"frequency_cm-1": 146, "symmetry": "Eg", "relative_intensity": null, "raman_active": true, "kinetic_energy": "Ca 91%"}, {"frequency_cm-1": 189, "symmetry": "B1u", "relative_intensity": null, "raman_active": false, "kinetic_energy": "N 90%"}, {"frequency_cm-1": 194, "symmetry": "A2u (∥ c)", "relative_intensity": 16, "raman_active": false, "kinetic_energy": "Ca 51%, N 43%"}, {"frequency_cm-1": 205, "symmetry": "A2g", "relative_intensity": null, "raman_active": false, "kinetic_energy": "Ca 95%"}, {"frequency_cm-1": 236, "symmetry": "Eg", "relative_intensity": null, "raman_active": true, "kinetic_energy": "N 85%"}, {"frequency_cm-1": 247, "symmetry": "Eu (⊥ c)", "relative_intensity": 17, "raman_active": false, "kinetic_energy": "Ca 52%, N 34%"}, {"frequency_cm-1": 272, "symmetry": "B1g", "relative_intensity": null, "raman_active": true, "kinetic_energy": "N 86%"}, {"frequency_cm-1": 545, "symmetry": "Eg", "relative_intensity": null, "raman_active": true, "kinetic_energy": "Be 77%"}, {"frequency_cm-1": 609, "symmetry": "A2u (∥ c)", "relative_intensity": 10, "raman_active": false, "kinetic_energy": "Be 73%, N 24%"}, {"frequency_cm-1": 610, "symmetry": "A2g", "relative_intensity": null, "raman_active": false, "kinetic_energy": "N 91%"}, {"frequency_cm-1": 617, "symmetry": "B1u", "relative_intensity": null, "raman_active": false, "kinetic_energy": "Be 90%"}, {"frequency_cm-1": 641, "symmetry": "Eu (⊥ c)", "relative_intensity": 10, "raman_active": false, "kinetic_energy": "N 76%, Be 23%"}, {"frequency_cm-1": 681, "symmetry": "A1g", "relative_intensity": null, "raman_active": true, "kinetic_energy": "N 66%, Be 34%"}, {"frequency_cm-1": 726, "symmetry": "B1g", "relative_intensity": null, "raman_active": true, "kinetic_energy": "Be 86%", "motion": "stretches Be–N"}, {"frequency_cm-1": 735, "symmetry": "A2g", "relative_intensity": null, "raman_active": false, "kinetic_energy": "Be 90%", "motion": "stretches Be–N"}, {"frequency_cm-1": 866, "symmetry": "Eu (⊥ c)", "relative_intensity": 7, "raman_active": false, "kinetic_energy": "Be 93%", "motion": "stretches Be–N"}, {"frequency_cm-1": 869, "symmetry": "B2g", "relative_intensity": null, "raman_active": true, "kinetic_energy": "N 72%, Be 28%", "motion": "stretches Be–N"}, {"frequency_cm-1": 969, "symmetry": "Eu (⊥ c)", "relative_intensity": 100, "raman_active": false, "kinetic_energy": "N 50%, Be 50%", "motion": "stretches Be–N"}, {"frequency_cm-1": 1092, "symmetry": "B2g", "relative_intensity": null, "raman_active": true, "kinetic_energy": "Be 72%, N 28%", "motion": "stretches Be–N"}, {"frequency_cm-1": 1112, "symmetry": "A1g", "relative_intensity": null, "raman_active": true, "kinetic_energy": "Be 66%, N 34%", "motion": "stretches Be–N"}]}, "structure": {"cell": {"a": 5.534, "c": 6.843}, "sites": [["Ca", "4a", 0, 0, 0.25], ["Be", "8h", 0.1259, 0.6259, 0], ["N", "8h", 0.3305, 0.8305, 0]], "relaxed_in": "r²SCAN", "starting_structure": "a measured one from the Crystallography Open Database"}, "ground_state": {"method": "r²SCAN", "program": "dft", "energy_above_hull_meV_per_atom": 0, "magnetic_order": "none"}, "notes_on_the_results": {"notes": ["By symmetry, the optical modes are 2A1g + 2B1g + 2B2g + 3Eg, seen in Raman spectra alone; 2A2u + 4Eu, seen in infrared spectra alone; and 3A2g + 2B1u, seen in neither.", "The Born charges, as means over directions and each element's atoms, are 2.30 for Ca, 1.54 for Be and −2.68 for N. A line's dipole needn't follow from the mean Born charges, since their principal values run from 0.67 to 2.08 for Be and from −3.38 to −2.02 for N."]}, "run_times": {"this_property": ["r²SCAN DFPT Γ-point phonons, permittivity and Born charges with their ground state (10 atoms, 5×5×5 k-mesh, further k-points of its own for the field's response): 11 s on 16 vCPUs (AMD EPYC)."]}}